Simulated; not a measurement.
{"formula": "Zr3N4", "space_group": "Fd-3m", "property": "dielectric response", "method": {"name": "r²SCAN perturbation theory, at 0 K", "program": "dft", "known_error": "In our tests against measurements, in r²SCAN, electronic permittivities over 5, in transition metals' compounds, were typically 16% too high (12 crystals), and static ones over 40 were from 6 to 130% too high, the largest worst (8, mostly measured at room temperature)."}, "notes": ["In our tests on crystals that have gaps under 1.5 eV and no Pb or Bi, the electronic permittivity was up to 40% off.", "The indices and the reflectance, at normal incidence, hold well below the gap and above the vibrations, and the polarisability is by Clausius and Mossotti's relation.", "Tensors have x along a and y in the plane of a and b, and a Born tensor is that of the atom at its site's listed position, with a row for each direction of the field. An element's sites are numbered in the structure's order.", "The listed frequencies are harmonic, at Γ and transverse, with each degenerate set given once. Stability away from Γ wasn't calculated."], "caution": "Some of these results are doubtful; see the notes after them.", "values": {"static_permittivity": 88.2, "electronic_permittivity": 8.93, "ionic_permittivity": 79.3, "refractive_index": 2.99, "principal_refractive_indices": [2.988, 2.988, 2.988], "birefringence": 0.0, "reflectance_below_the_gap": 0.249, "electronic_polarisability_Å3_per_formula_unit": 16.5, "static_permittivity_tensor": [[88.2, 0, 0], [0, 88.2, 0], [0, 0, 88.2]], "electronic_permittivity_tensor": [[8.93, 0, 0], [0, 8.93, 0], [0, 0, 8.93]], "born_charges_e": [{"site": "Zr1", "mean": 5.2}, {"site": "Zr2", "mean": 6.03, "tensor": [[6.03, 0.67, 0.67], [0.67, 6.03, 0.67], [0.67, 0.67, 6.03]]}, {"site": "N", "mean": -4.31, "tensor": [[-4.31, -0.38, -0.38], [-0.38, -4.31, -0.38], [-0.38, -0.38, -4.31]]}], "infrared_active_frequencies_cm-1": [141, 220, 324, 469], "permittivity_that_each_adds": [54.0, 18.0, 1.53, 5.73], "other_optical_frequencies_cm-1": [78, 179, 197, 349, 397, 411, 429, 510, 520, 631, 714, 785], "highest_polar_longitudinal_frequency_cm-1": 710}, "measured": ["Measured on Zr3N4 (phase not stated): refractive index 3.2.", "Measured on Zr3N4 (amorphous): static permittivity 36 (film, grown by atomic layer deposition)."], "structure": {"origin_choice": 2, "cell": {"a": 9.138}, "sites": [["Zr", "8a", 0.125, 0.125, 0.125], ["Zr", "16d", 0.5, 0.5, 0.5], ["N", "32e", 0.2579, 0.2579, 0.2579]], "relaxed_in": "r²SCAN", "starting_structure": "a calculated one from the Materials Project"}, "ground_state": {"method": "r²SCAN", "program": "dft", "energy_above_hull_meV_per_atom": 43, "magnetic_order": "none"}, "notes_on_the_results": {"notes": ["The k-mesh may be coarse for the vibrations. It wasn't refined further, since a small error in their forces would change the static permittivity by under 4%.", "The least direct gap is only 1.15 eV in r²SCAN, whose gaps are usually too narrow, so the electronic permittivity and the figures that grow with it may be too large. In our tests r²SCAN's ε∞ was 7% above measurement in GaAs, but 29% in Cu₂O, whose band edge has d states.", "Of the 79.3 that the ions add to the mean permittivity, 54.0 comes from the vibration at 141 cm⁻¹ (kinetic energy 71% Zr and 29% N) and 18.0 from that at 220 cm⁻¹ (57% N and 43% Zr). The polar vibrations' mean frequency, weighted by what each adds and taken over inverse squares, is 159 cm⁻¹.", "The lowest optical vibration's kinetic energy is 99% Zr, and the highest one's 100% N.", "The structure's symmetry forbids piezoelectricity.", "The remaining notes are on the crystal's structure and ground state.", "The crystal lies 43 meV per atom above another structure of this formula, one from the Materials Project in space group Pnma.", "At its size, the gap in r²SCAN is typically 20 to 40% too narrow, by our tests, and can be under half the real one."]}, "run_times": {"this_property": ["r²SCAN DFPT Γ-point phonons, permittivity and Born charges with their ground state (14 atoms, 5×5×5 k-mesh, further k-points of its own for the field's response): 32 s on 16 vCPUs (AMD EPYC)."]}}